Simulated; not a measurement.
{"formula": "LaPdAu3", "space_group": "P2_1/m", "property": "relaxed structure and formation energy", "method": {"name": "r²SCAN", "program": "dft", "known_error": "On alloys and other crystals with few anions or none in our tests, it missed measured formation enthalpies by 0.05 eV per atom and volumes by 1.5% on average. Its competing phases and elements may have used any of our builds. Put on one zero, their energies agreed within 0.13 meV per atom in nine of ten, but about one magnetic run in fifty ended in another state."}, "notes": ["A learned potential took the relaxation's first steps, and DFT finished it. No distortion of lower symmetry was looked for, except any that an order of spins or orbitals brings, so the crystal may be unstable against one.", "The values with spin–orbit coupling rest on a further run, with no atom moved. All the others leave it out.", "The hull is built from a list of measured and predicted phases of these elements, in the same method. Most of those were relaxed by a learned potential and then loosely by DFT, which in a few left the potential's cell as it was.", "In our tests the cohesive energies of 22 transition metals missed by 0.4 eV per atom on average, and a compound carries its elements' errors in proportion.", "The states at the Fermi level are averaged over about 0.1 eV.", "A label such as Au1 counts that element's sites, in the structure's order.", "The formation energy is relative to double hcp La, fcc Pd (ferromagnetic in r²SCAN, unlike the real metal; the moments lower that metal by about 10 meV per Pd atom) and fcc Au.", "Our list of phases has no other structure of this formula, so none was compared."], "values": {"formation_energy_eV_per_atom": -0.627, "energy_above_hull_meV_per_atom": 99, "cohesive_energy_eV_per_atom": 4.29, "band_gap_eV": 0.0, "states_at_fermi_level_per_eV_per_atom": 0.36, "unenhanced_sommerfeld_coefficient_mJ_per_K2_per_mol_of_atoms": 0.84, "density_g_per_cm3": 13.37, "volume_Å3_per_atom": 20.78, "magnetic_order": "none", "formation_energy_with_spin_orbit_eV_per_atom": -0.629, "band_gap_with_spin_orbit_eV": 0.0, "states_at_fermi_level_with_spin_orbit_per_eV_per_atom": 0.35, "dimensions_of_bonding": 3, "is_polar": false, "nearest_neighbours_Å": {"Pd–Au": 2.68, "Au–Au": 2.71, "La–Pd": 3.01}, "neighbours": {"La": "4 Pd (1 at 3.01, 2 at 3.08 and 1 at 3.15 Å), 9 Au at 3.20 to 3.63 Å and 2 La at 4.02 Å", "Pd": "5 Au (1 at 2.68, 2 at 2.77 and 2 at 2.86 Å), 4 La (1 at 3.01, 2 at 3.08 and 1 at 3.15 Å) and 2 Pd at 3.27 Å", "Au1": "1 Pd at 2.68 Å, 8 Au at 2.85 to 3.42 Å and 3 La (2 at 3.20 and 1 at 3.26 Å)", "Au2": "6 Au at 2.71 to 3.22 Å, 2 Pd at 2.77 and 2.86 Å and 3 La (1 at 3.20, 1 at 3.25 and 1 at 3.63 Å)"}, "lowest_mixture_of_other_formulas": [{"formula": "LaPd2Au3", "space_group": "Imm2", "share_of_atoms": 0.6, "formation_energy_eV_per_atom": -0.694, "structure_is_by_analogy": true}, {"formula": "LaAu3", "space_group": "P2_1/m", "share_of_atoms": 0.4, "formation_energy_eV_per_atom": -0.774, "structure_is_from": "our own calculations"}], "energy_above_that_mixture_meV_per_atom": 99}, "structure": {"cell": {"a": 5.466, "b": 5.558, "c": 7.253, "beta": 109.44}, "sites": [["La", "2e", 0.2385, 0.25, 0.1673], ["Pd", "2e", 0.6316, 0.25, 0.9589], ["Au", "2e", 0.6755, 0.25, 0.6013], ["Au", "4f", 0.1944, 0.0062, 0.6937]], "relaxed_in": "r²SCAN", "before_relaxation": {"source": "a calculated one from the Alexandria database", "space_group": "P2_1/m", "cell": {"a": 5.47, "b": 5.587, "c": 7.349, "beta": 109.22}, "sites": [["La", "2e", 0.2405, 0.25, 0.1653], ["Pd", "2e", 0.6341, 0.25, 0.9587], ["Au", "2e", 0.6685, 0.25, 0.5987], ["Au", "4f", 0.1917, 0.0057, 0.6946]]}}, "notes_on_the_results": {"notes": ["No lower state came from starting with parallel or opposed spins."]}, "run_times": {"relaxation_and_ground_state": ["The learned potential PET-MAD, first guess at the structure, which DFT may not use (10 atoms): 11 s on 4 vCPUs (AMD EPYC).", "r²SCAN single point, 4 runs (10 atoms): from 19 s (160 k-points, light settings) to 31 s (48 k-points, spin-polarised) on 4 vCPUs (Intel Xeon), summing to 92 s.", "r²SCAN single point, 9 runs: from 15 s (10 atoms, 160 k-points, spin-polarised, light settings) to 45 s (20 atoms, 100 k-points, spin-polarised, light settings) on 16 vCPUs (Intel Xeon), summing to 3.7 min.", "r²SCAN relaxation (10 atoms, 200 k-points, 5 steps): 22 s on 16 vCPUs (Intel Xeon).", "r²SCAN single point with band energies (10 atoms, 216 k-points, bands at 288 k-points): 28 s on 16 vCPUs (Intel Xeon).", "r²SCAN single point with density of states (10 atoms, 96 k-points, 768-point k-mesh for the density of states): 18 s on 16 vCPUs (Intel Xeon).", "r²SCAN+SOC single point with density of states (10 atoms, 96 k-points, 768-point k-mesh for the density of states): 91 s on 16 vCPUs (Intel Xeon).", "Together these used 1.8 vCPU-hours."]}}